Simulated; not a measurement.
{"material": "amorphous SiO₂/largely crystalline HfO₂ with an oxide layer of 75% W and 25% Nb", "family": "dipole layers between amorphous silica and largely crystalline hafnia", "design": {"dopant": "W", "codopant": "Nb", "share": 25}, "added_cations_1e14_per_cm2": {"Nb": 1.81, "W": 5.44}, "method": "Learned potentials made this structure. NEP89 quenched the two films, and PET-MAD relaxed them, and then, with every mass set to 25 u, melted the middle of the stack at 5000 K, held it at 3200 K for 4.5 ps, cooled it to 1400 K in 9 ps and then to 100 K, and relaxed it. r²SCAN at 500 eV (PAW, Γ point, dipole correction) then relaxed it for up to 12 steps, towards 0.12 eV/Å. Atoms tagged 0 stayed where the potentials put them, and those tagged 2 moved as one body. The undoped stacks' and crystalline oxides' values were calculated beforehand in the DFT code, with the same PAW files. A threshold shift is the vacuum step of a blank, which is the same stack with a layer of HfO₂, less this stack's.", "check_against_measurements": "This method missed its check: for six elements, differences between mean shifts were 0.32 V off, where 0.25 was allowed and predicting no change gives 0.44. That supports a large change's direction, and not its size. The other quantities are unchecked. No measured shift was compared for Nb. No measured shift was compared for W.", "limits": "There is no silicon channel, gate metal or fixed charge, and the layer was put at the interface by hand. The potentials have no explicit long-range electrostatics. PET-MAD's energies favour large dipoles more than r²SCAN's do, so it probably exaggerates differences between layers. The slab's free faces can set its gap. The melt's height is fixed by an assumed volume for each oxide, which the added thickness mostly repeats.", "note": "This is one small glass. Its step scatters from glass to glass by 0.6 to 1.2 V, depending on the layer, so only the mean of many is a prediction. A state's shares are as the DFT code divides it among the atoms, and another division would give other shares.", "zero_of_the_shifts": "The blank only adds HfO₂ to HfO₂, which should shift nothing, yet its vacuum step lies 0.26 ± 0.05 V from that of the stack with no layer, for an unknown cause. So the zero of these shifts is unsure by about that much, and those from the blank were mostly more negative than the measured ones. This layer's mean shift is negative from the blank and positive from the stack with no layer, so the calculation doesn't show which way it moves a threshold.", "threshold_shift_of_all_cells_V": {"mean": -0.154, "standard_error": 0.077, "cells": 127, "mean_from_the_stack_with_no_layer": 0.11}, "r2SCAN": {"vacuum_step_hafnia_less_silica_eV": -1.585, "slab_gap_eV": 2.981, "highest_filled_state_shares": {"O": 0.94, "Si": 0.0, "Hf": 0.05, "Nb": 0.0, "W": 0.0}, "lowest_empty_state_shares": {"O": 0.38, "Si": 0.01, "Hf": 0.02, "Nb": 0.0, "W": 0.59}, "threshold_shift_V": 0.216, "largest_force_left_eV_per_angstrom": 0.072, "dopants": {"Nb": {"effective_coordination_number": 4.32, "oxygen_bond_angstrom": 1.877, "share_of_its_oxygens_on_Si": 0.25, "share_of_its_oxygens_on_Hf": 0.5}, "W": {"effective_coordination_number": 4.52, "oxygen_bond_angstrom": 1.834, "share_of_its_oxygens_on_Si": 0.08, "share_of_its_oxygens_on_Hf": 0.56}}, "Si_O_Si_bridges": 46, "oxygens_on_one_Si": 4, "O_O_bonds": 0}, "structure_from_the_learned_potentials": {"cell_angstrom": [10.5, 10.5, 30.0], "elements": "O O Si O O O O Si Si O O Si O O O Si O O Si Si Si O O Si O O O Si O O Si Si O O O O O Si Si O O O Si Si O O Si O O Si O O O O O O O O O Si O Si Si O O O O Si Si O O Si Hf O O O Hf Hf O O O Hf O Hf O Hf Hf O O Hf Hf O O O O Hf O O O O Hf Hf O Hf Hf O O O O O O O O O Hf Hf Hf Hf O O O O O Hf O O Hf O O O O Hf O O O Hf Hf O O O Hf O O O O Nb W O O O Nb O O O O O O O O W W O O O O O W O O O O W W O O", "tags": "1000101110101100011011011111001100111011010100010001010111100101000010001122121211112122222221222112121221121122111212221221111111121222112212211111111111111111111111111111111", "positions_angstrom": [[10.195, 3.196, 9.717], [0.514, 7.755, 7.824], [7.578, 5.099, 5.862], [5.448, 2.96, 7.217], [7.204, 7.838, 12.39], [6.96, 9.418, 5.645], [9.337, 6.784, 13.375], [9.538, 4.516, 10.391], [2.643, 0.54, 9.297], [1.35, 4.02, 5.278], [9.56, 1.039, 11.136], [0.034, 3.964, 6.262], [1.247, 1.281, 9.483], [1.093, 5.8, 14.13], [3.249, 5.728, 5.508], [6.077, 6.374, 8.116], [7.47, 6.648, 5.289], [9.855, 5.888, 9.552], [10.196, 1.569, 9.735], [3.808, 7.034, 6.272], [4.951, 4.969, 10.518], [7.97, 4.095, 10.38], [5.039, 7.69, 5.444], [8.75, 1.175, 12.561], [1.247, 6.82, 11.835], [7.717, 10.423, 12.847], [5.004, 9.846, 9.584], [6.979, 3.047, 11.141], [6.71, 7.757, 7.549], [0.316, 5.029, 7.454], [6.374, 0.237, 9.553], [4.146, 9.464, 10.91], [4.504, 6.445, 7.646], [2.979, 3.756, 7.349], [9.735, 1.243, 13.816], [3.035, 0.14, 10.84], [10.111, 4.78, 11.911], [4.164, 3.02, 8.174], [0.165, 6.038, 12.792], [3.978, 5.876, 14.459], [4.05, 3.232, 5.026], [1.94, 6.257, 9.346], [5.555, 2.891, 5.61], [7.836, 7.264, 13.777], [9.461, 0.794, 8.456], [3.743, 1.508, 8.582], [9.966, 0.881, 6.927], [7.774, 2.476, 12.428], [0.534, 10.145, 6.614], [2.902, 4.169, 5.758], [2.411, 9.718, 8.354], [5.908, 6.056, 9.712], [6.595, 4.036, 5.098], [2.282, 2.569, 12.473], [0.008, 2.388, 6.65], [6.465, 1.745, 10.246], [7.336, 9.739, 10.424], [3.666, 5.627, 11.244], [3.339, 8.083, 10.804], [0.559, 6.25, 8.465], [9.084, 4.483, 5.697], [6.883, 9.36, 11.945], [1.488, 8.949, 7.268], [4.421, 3.898, 9.458], [8.576, 0.774, 6.117], [6.12, 1.372, 5.435], [6.996, 5.216, 7.398], [7.029, 0.372, 6.371], [2.516, 6.694, 10.812], [2.605, 8.134, 6.382], [6.599, 0.377, 7.996], [6.583, 7.89, 5.925], [1.763, 2.076, 18.606], [2.904, 8.995, 21.342], [6.512, 5.532, 24.966], [1.593, 0.284, 23.16], [4.067, 3.678, 20.871], [2.704, 9.031, 23.442], [1.609, 0.881, 14.756], [9.37, 3.783, 22.962], [7.851, 8.556, 14.775], [1.727, 5.6, 19.313], [7.42, 0.428, 19.535], [9.726, 3.677, 20.77], [4.07, 2.034, 24.931], [9.765, 8.309, 17.766], [0.117, 0.281, 24.548], [4.123, 0.285, 22.966], [9.318, 2.034, 24.922], [2.707, 2.034, 23.451], [7.954, 5.532, 23.439], [9.317, 5.537, 24.918], [6.513, 9.027, 24.967], [2.956, 2.061, 21.423], [1.261, 2.032, 24.974], [5.368, 0.279, 24.551], [4.12, 3.781, 22.967], [3.266, 2.215, 17.201], [7.685, 8.966, 17.555], [6.839, 3.78, 23.16], [4.182, 7.524, 20.794], [5.367, 7.279, 24.545], [0.454, 5.478, 20.958], [5.368, 3.78, 24.552], [7.956, 2.031, 23.444], [8.326, 5.474, 21.167], [5.826, 4.126, 20.019], [1.59, 3.782, 23.161], [0.459, 7.215, 19.026], [0.211, 1.923, 20.333], [9.367, 7.281, 22.955], [6.84, 0.281, 23.157], [9.866, 6.682, 16.446], [5.769, 4.043, 11.58], [4.974, 2.123, 16.389], [0.115, 3.782, 24.55], [6.913, 8.825, 19.615], [2.704, 5.534, 23.445], [1.26, 5.535, 24.968], [9.372, 0.286, 22.96], [5.358, 9.325, 20.867], [4.118, 7.28, 22.961], [6.512, 2.028, 24.971], [3.84, 0.236, 20.863], [8.214, 2.037, 21.345], [5.146, 8.93, 18.408], [9.681, 0.094, 20.776], [2.723, 3.757, 19.376], [8.338, 0.81, 16.0], [3.233, 5.618, 21.127], [2.347, 7.403, 16.123], [0.115, 7.282, 24.542], [8.166, 9.01, 21.26], [1.587, 7.282, 23.15], [4.07, 9.03, 24.917], [7.954, 9.031, 23.437], [7.236, 5.483, 19.39], [6.275, 6.044, 17.467], [6.838, 7.281, 23.149], [1.262, 9.029, 24.967], [9.822, 7.305, 20.875], [9.319, 9.033, 24.912], [4.068, 5.535, 24.922], [2.681, 0.534, 19.312], [5.35, 1.806, 20.744], [10.34, 0.751, 15.648], [3.849, 8.251, 17.338], [10.342, 9.502, 16.156], [5.629, 0.225, 16.047], [8.437, 7.343, 19.266], [7.237, 9.861, 15.982], [4.336, 1.931, 14.399], [6.004, 6.965, 20.129], [9.846, 3.873, 15.701], [0.14, 4.172, 18.81], [2.286, 3.76, 15.064], [3.04, 9.697, 16.979], [6.862, 6.208, 14.566], [6.181, 2.228, 18.075], [2.597, 2.274, 14.122], [5.537, 5.706, 15.897], [5.249, 9.532, 12.111], [8.166, 3.456, 19.453], [0.412, 1.658, 17.149], [5.007, 7.791, 15.995], [3.893, 5.425, 16.797], [6.873, 2.138, 19.742], [8.384, 5.0, 17.768], [1.482, 5.21, 17.132], [9.829, 9.882, 18.947], [5.787, 3.921, 15.75], [2.449, 5.755, 15.427], [10.004, 4.954, 17.019], [3.206, 7.184, 18.92], [0.224, 9.011, 21.289]]}, "structure_after_r2SCAN": {"cell_angstrom": [10.5, 10.5, 30.0], "elements": "O O Si O O O O Si Si O O Si O O O Si O O Si Si Si O O Si O O O Si O O Si Si O O O O O Si Si O O O Si Si O O Si O O Si O O O O O O O O O Si O Si Si O O O O Si Si O O Si Hf O O O Hf Hf O O O Hf O Hf O Hf Hf O O Hf Hf O O O O Hf O O O O Hf Hf O Hf Hf O O O O O O O O O Hf Hf Hf Hf O O O O O Hf O O Hf O O O O Hf O O O Hf Hf O O O Hf O O O O Nb W O O O Nb O O O O O O O O W W O O O O O W O O O O W W O O", "tags": "1000101110101100011011011111001100111011010100010001010111100101000010001122121211112122222221222112121221121122111212221221111111121222112212211111111111111111111111111111111", "positions_angstrom": [[10.211, 3.179, 9.546], [0.514, 7.755, 7.824], [7.578, 5.099, 5.862], [5.448, 2.96, 7.217], [7.428, 7.809, 12.219], [6.96, 9.418, 5.645], [9.595, 6.604, 13.09], [9.666, 4.465, 10.351], [2.673, 0.517, 9.318], [1.35, 4.02, 5.278], [9.517, 1.08, 11.061], [0.034, 3.964, 6.262], [1.27, 1.233, 9.557], [1.451, 5.649, 13.876], [3.249, 5.728, 5.508], [6.077, 6.374, 8.116], [7.47, 6.648, 5.289], [9.892, 5.887, 9.572], [10.22, 1.566, 9.692], [3.808, 7.034, 6.272], [5.021, 4.938, 10.511], [8.104, 4.101, 10.53], [5.039, 7.69, 5.444], [8.81, 1.15, 12.526], [1.386, 6.87, 11.676], [7.795, 10.376, 12.883], [5.093, 9.9, 9.585], [7.062, 3.051, 11.206], [6.71, 7.757, 7.549], [0.316, 5.029, 7.454], [6.456, 0.29, 9.56], [4.251, 9.42, 10.869], [4.504, 6.445, 7.646], [2.979, 3.756, 7.349], [9.958, 1.157, 13.621], [3.094, 0.054, 10.843], [10.492, 4.599, 11.761], [4.164, 3.02, 8.174], [0.458, 5.913, 12.598], [4.378, 5.747, 14.16], [4.05, 3.232, 5.026], [2.003, 6.221, 9.24], [5.555, 2.891, 5.61], [8.144, 7.141, 13.515], [9.461, 0.794, 8.456], [3.743, 1.508, 8.582], [9.966, 0.881, 6.927], [7.798, 2.428, 12.511], [0.534, 10.145, 6.614], [2.902, 4.169, 5.758], [2.411, 9.718, 8.354], [5.955, 6.041, 9.71], [6.595, 4.036, 5.098], [2.814, 2.604, 12.082], [0.008, 2.388, 6.65], [6.562, 1.788, 10.252], [7.433, 9.794, 10.411], [3.716, 5.59, 11.197], [3.508, 8.029, 10.622], [0.559, 6.25, 8.465], [9.084, 4.483, 5.697], [6.992, 9.329, 11.902], [1.488, 8.949, 7.268], [4.492, 3.87, 9.456], [8.576, 0.774, 6.117], [6.12, 1.372, 5.435], [6.996, 5.216, 7.398], [7.029, 0.372, 6.371], [2.641, 6.677, 10.666], [2.605, 8.134, 6.382], [6.599, 0.377, 7.996], [6.583, 7.89, 5.925], [2.337, 1.781, 18.29], [3.468, 8.766, 20.921], [7.077, 5.291, 24.536], [2.158, 0.043, 22.73], [4.583, 3.454, 20.434], [3.269, 8.79, 23.012], [1.961, 0.838, 14.273], [9.934, 3.542, 22.532], [8.358, 8.36, 14.552], [2.224, 5.414, 18.885], [8.004, 0.184, 19.18], [10.245, 3.464, 20.36], [4.634, 1.793, 24.501], [10.253, 8.094, 17.326], [0.682, 0.04, 24.118], [4.688, 0.044, 22.536], [9.883, 1.793, 24.492], [3.272, 1.793, 23.021], [8.519, 5.291, 23.009], [9.882, 5.296, 24.488], [7.078, 8.786, 24.537], [3.506, 1.812, 20.971], [1.826, 1.791, 24.544], [5.933, 0.038, 24.121], [4.685, 3.54, 22.537], [3.813, 2.003, 16.854], [8.162, 8.806, 17.207], [7.404, 3.539, 22.73], [4.721, 7.28, 20.38], [5.932, 7.038, 24.115], [1.0, 5.278, 20.555], [5.932, 3.539, 24.122], [8.52, 1.79, 23.014], [8.861, 5.226, 20.729], [6.321, 3.887, 19.538], [2.155, 3.541, 22.731], [0.961, 7.025, 18.594], [0.76, 1.709, 19.903], [9.932, 7.04, 22.525], [7.405, 0.04, 22.727], [10.281, 6.411, 16.074], [5.839, 4.045, 11.597], [5.462, 1.902, 15.97], [0.68, 3.541, 24.12], [7.432, 8.561, 19.212], [3.269, 5.293, 23.015], [1.824, 5.294, 24.538], [9.936, 0.045, 22.53], [5.939, 9.067, 20.509], [4.683, 7.038, 22.531], [7.077, 1.787, 24.541], [4.44, -0.02, 20.446], [8.781, 1.814, 20.925], [5.594, 8.774, 18.078], [10.216, -0.135, 20.338], [3.173, 3.548, 18.989], [8.832, 0.741, 15.862], [3.791, 5.381, 20.722], [2.753, 7.257, 15.817], [0.68, 7.04, 24.112], [8.731, 8.733, 20.819], [2.151, 7.041, 22.72], [4.635, 8.789, 24.487], [8.519, 8.79, 23.007], [7.748, 5.232, 18.947], [6.747, 5.918, 17.126], [7.403, 7.04, 22.719], [1.826, 8.788, 24.537], [10.347, 7.098, 20.44], [9.884, 8.792, 24.482], [4.633, 5.294, 24.492], [3.272, 0.221, 18.896], [5.918, 1.581, 20.354], [10.797, 0.649, 15.337], [4.298, 8.13, 16.973], [10.773, 9.367, 15.728], [6.113, -0.001, 15.649], [8.954, 7.072, 18.802], [7.774, 9.769, 15.651], [4.786, 1.722, 13.995], [6.54, 6.714, 19.728], [10.414, 3.542, 15.332], [0.523, 4.055, 18.421], [2.82, 3.615, 14.733], [3.534, 9.574, 16.519], [7.198, 6.041, 14.241], [6.693, 1.91, 17.673], [3.067, 2.178, 13.713], [5.939, 5.537, 15.602], [5.356, 9.426, 12.078], [8.677, 3.221, 19.038], [0.976, 1.443, 16.856], [5.425, 7.62, 15.646], [4.312, 5.283, 16.496], [7.414, 1.882, 19.318], [8.733, 4.623, 17.216], [1.919, 5.005, 16.762], [10.388, 9.641, 18.522], [6.199, 3.753, 15.447], [2.852, 5.614, 15.12], [10.416, 4.672, 16.633], [3.68, 7.001, 18.55], [0.769, 8.793, 20.855]]}, "run_times": ["melt and quench of 2 cells with the learned potential PET-MAD, 64 runs (175 atoms): 2,221 to 6,387 s each on 4 vCPUs (AMD EPYC, Intel Xeon).", "r²SCAN relaxation, 128 runs (175 atoms): 112 to 1,471 s each on 16 vCPUs (AMD EPYC, Intel Xeon).", "HSE06 single point, 4 runs (175 atoms): 628 to 1,194 s each on 16 vCPUs (AMD EPYC, Intel Xeon)."]}